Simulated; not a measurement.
{"formula": "YbPtP", "space_group": "P-6m2", "property": "a calculation that gave no result", "of": {"calculation": "small strains"}, "method": {"name": "small strains, for the crystal as relaxed in r²SCAN", "program": "The DFT code for the ground state"}, "notes": ["The remaining notes are on the crystal's structure and ground state.", "A real form can lie above another if it is made at high pressure or temperature. DFT can also misrank two forms, as r²SCAN puts rutile above anatase, and hcp Co above bcc.", "r²SCAN binds trivalent Yb too weakly, by about 0.6 eV for each Yb atom beyond its usual error, and divalent YbCl₂ by 0.4, in our tests against measurement. It also puts Yb's filled 4f levels too high, which narrows the gap of a compound of divalent Yb or closes it."], "caution": "The crystal's structure or ground state is in some doubt; see the notes after the results.", "structure": {"cell": {"a": 4.072, "c": 3.994}, "sites": [["Yb", "1a", 0, 0, 0], ["Pt", "1d", "1/3", "2/3", 0.5], ["P", "1f", "2/3", "1/3", 0.5]], "relaxed_in": "r²SCAN", "starting_structure": "a calculated one from the Materials Project"}, "ground_state": {"method": "r²SCAN", "program": "dft", "energy_above_hull_meV_per_atom": 12, "magnetic_order": "antiferromagnetic"}, "notes_on_the_results": {"notes": ["A strained cell's electrons did not reach self-consistency.", "The remaining notes are on the crystal's structure and ground state.", "The crystal lies 12 meV per atom above another structure of this formula, one from OQMD in space group I4_1md.", "DFT often gives a metal weak moments that the real one lacks, so this one's may not be real.", "Spin–orbit coupling takes the ground state's density of states at the Fermi level from 1.34 to 2.79 per eV per atom. So large a change may come from a sharp peak, and is then unreliable.", "Spin–orbit coupling takes the ground state's largest spin moment from 0.34 to 0.12 μB."]}, "run_times": {"this_calculation": ["r²SCAN relaxation in a fixed cell for the elastic constants (6 atoms, 2,890 k-points, spin-polarised, 4 steps): 9.8 min on 16 vCPUs (AMD EPYC).", "r²SCAN relaxation in a fixed cell for the elastic constants, with its SCF unconverged, 4 runs (6 atoms, 2,890 k-points, spin-polarised): 7.3 to 19 min each on 16 vCPUs (AMD EPYC), summing to 53 min.", "Together these used 17 vCPU-hours."]}}